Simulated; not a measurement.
{"title": "A matched pair for the selective deposition of HfO₂: HfCl₄, with AcOH as the inhibitor, on Si₃N₄ and on SiO₂", "precursor": "HfCl₄ [hafnium tetrachloride]", "inhibitor": "AcOH [acetic acid]", "co-reactant": "H₂O [water]", "series": ["Selective deposition: HfCl₄ [hafnium tetrachloride], after AcOH [acetic acid], on two surfaces. The first is each member in turn, and the second is amorphous SiO₂ with 4.1 OH per nm²", "Selective deposition: HfCl₄ [hafnium tetrachloride], after each inhibitor, on two surfaces. The first is amorphous Si₃N₄ with 4.3 NH₂ and 4.3 NH per nm², and the second is amorphous SiO₂ with 4.1 OH per nm²"], "method": "Plane-wave PAW DFT, on periodic slabs. Learned potentials quenched any glass and proposed the poses and paths, and r²SCAN+rVV10 refined the lowest, so it gives the structures, bond lengths and charges. The other functionals' energies are single points on those structures, with hybrids only where the slab has a gap. A lower pose or path may exist, and only a few sorts of first reaction were searched. On a layer those were up to three sorts at what is left of the surface, and one attack on the inhibitor.", "known_errors": "Such calculations failed our test of whether they predict a measured selectivity. A kinetic rule, which we fixed beforehand, turned their energies into a call of growth on one surface, on the other, or with no selectivity. It was right for 22 of 50 published cases (44%), where always saying “no selectivity” is right for 25. Of the 25 selective cases it got 6 and had 3 backwards, and it called 9 of the other 25 selective. Where all the functionals agreed it was right for 19 of 38. On 24 further cases it got 11, as does that same guess. This tests the slabs, the energies and that rule together, and says nothing of any one energy's accuracy. The simpler comparisons of rates that are given here weren't tested themselves, and neither they nor the methods' agreement should be read as a forecast of whether or where a film grows. Each surface is one small, ideal patch, which is taken to stay as it is. A rate is that of the most reactive site that was found, however scarce, so a face with few such sites can seem as reactive as one with many. Steps, grain boundaries, dirt, later reactions, the precursor's decomposition in the gas and the growth of nuclei are left out, so a ratio of first steps' rates isn't a film's selectivity. This method's transition states missed our check against measurements: r²SCAN+rVV10 put 18 of 19, mostly of small molecules on silicon and metals, lower against the gas than experiments do, and was off by 0.38 eV on average (76% of their mean size, or 3.7 decades in a rate at 250 °C), and rev-vdW-DF2 by 0.30 eV (59%). A second check judged r²SCAN+rVV10's mean errors by pass marks that we fixed beforehand. Its measurements are mostly of small molecules, and its desorptions mostly of weakly bound ones, near 200 K. The 55 free-energy barriers to desorption from metals were 22% off, mostly too high, which passes, but is no better than guessing one value for all (rev-vdW-DF2 was 30% off, mostly too low, and misses). Without Au and Ag r²SCAN+rVV10's error is 32%, which would miss. The 31 on bare oxides and graphite were 18% off, which passes (rev-vdW-DF2 was 29% off, and misses). The 20 prefactors of desorption were 1.5 decades off, mostly too high, which only just passes, but is no better than guessing one value for all. The 16 free-energy barriers to a first reaction on metals were 26% off, mostly too low, which misses (rev-vdW-DF2 was 26% off, mostly too low, and misses). The 14 free-energy barriers to a layer's decomposition on metals were 51% off, mostly too high, which misses, and is no better than guessing one value for all (rev-vdW-DF2 was 50% off, and misses). The worst was four times too high, in a perfect layer that left its fragments no free site, and 3 more layers gave no value. The 10 chances that a precursor reacts at a collision were 4.2 decades off, too high in 8, which misses, and is no better than guessing one value for all (rev-vdW-DF2 was 4.0 decades off, too high in 8, and misses). About half of those references are our estimates from the dose that saturates a face, whereas the calculation is for its best site. The 12 chances that H₂ or CH₄ reacts at a collision with a metal were 1.6 decades off, too high in 12, which passes (rev-vdW-DF2 was 1.0 decades off, too high in 10, and passes). The 43 full layers' densities were 27% off, which misses. On metals the outcome was right for 42 of 43 molecules that react on heating, and 18 of 27 that leave whole, which misses. Another 5 of its slowest cases hadn't ended. No rate was checked for a precursor of Mo, Ru or Hf, on a native oxide, or for any precursor on a layer. The Si₃N₄ slab isn't in its lowest form. The values here count from the slab as it was prepared, unless they say otherwise. The SiO₂ slab isn't in its lowest form. The values here count from the slab as it was prepared, unless they say otherwise.", "definitions": "Energies are electronic ones, in eV, with no zero-point term. A binding energy, a top and a reaction energy count from the surface and the molecule apart, and are negative where they lie lower. A reaction's top is its highest saddle, or what stands in for one, and its products may lie higher still. Its barrier is that top above the whole molecule's bound state, as it's given. No barrier was searched between that state and the gas or a path's start, so the desorption barrier is taken as the binding's size. A reaction's values are those of the site where its path was followed, and its product may lie lower at another. A table of the fastest reaction's rates takes each method's own fastest at each temperature. But on a layer each reaction's way in from the gas was followed too, and gives the top where it's the harder step. A layer's loss counts from the intact layer, with any co-reactant apart. It's that of one of the better-held molecules, so a weaker one may go sooner, and the last ones later. A method that has no value for it is given r²SCAN+rVV10's in the fates. Those and the uptakes are a freshly dosed layer's, before any co-reactant. A star marks what is bound to the surface, and ·H a molecule or ligand that has taken up a hydrogen.", "rates": {"about": "Rates are by transition-state theory, from each named method's energies on r²SCAN+rVV10's structures, with a value for each temperature. The spread is the range of the methods' logarithms. rev-vdW-DF2 and optB88-vdW are close kin, so their agreement shows little. Gases are ideal, with their translation, rigid rotation, symmetry number and spin. Calculated vibrations are r²SCAN+rVV10's harmonic ones, of the whole molecule and of the surface's light atoms that it engages. A small imaginary one counts as real, and any under 50 cm⁻¹ is raised to that. Vibrations from the clean face are r²SCAN+rVV10's harmonic ones for the same sort of state without the inhibitor, so they leave out any entropy that crowding takes. Estimated vibrations come from a rule of ours, which turns a gas's rigid motions into soft vibrations and is fitted to calculated ones, so their prefactors are only typical ones. On 919 calculated states, most of them outside that fit, it misses the free energy's thermal part by 12% on average (about 13-fold in a rate at 280 °C), and by far more with bulky ligands, so it's shifted to match a like calculated state where there is one. Every site is taken to cover 0.2 nm², to match the calculated one, to ignore its neighbours and to trap each molecule that strikes it while it's empty. Desorption follows from that by detailed balance. “At once” marks a constant over kT/h, about 10¹³ s⁻¹, where this theory fails and no spread is given. A reaction's rate is how fast an unreacted site is converted for good, if that were its only reaction. A product can fall back until its by-product leaves, or until a further step uses it up, which is assumed to take a second. Only the time that a site spends unreacted is counted, so a rate can exceed that step's. A layer's group that leaves as a molecule counts as lost only once it's in the gas. The rate includes the wait for a molecule, so it can't exceed the collisions, and methods that all reach that limit may still differ on the barrier. Tunnelling, other conformers and a weakly bound molecule's free gliding are left out, so the spread isn't the whole error. These are single steps on an ideal face, and not rates of growth.", "celsius": [150, 250, 350], "pressures_Pa": {"precursor": 10, "inhibitor": 100, "co-reactant": 100}}, "surfaces": {"Si₃N₄": {"is": "amorphous Si₃N₄ with 4.3 NH₂ and 4.3 NH per nm²", "note": "This is one patch of 1.2 nm² of one glass, whose sites differ from each other and from other patches'. Its top has tetrahedra that share an edge, which may be unusually reactive.", "slab's_band_edges_from_the_vacuum_eV": {"r²SCAN+rVV10": {"highest_filled": -4.53, "lowest_empty": -0.76}, "HSE06-D3(BJ)": {"highest_filled": -5.15, "lowest_empty": -0.75}}}, "SiO₂": {"is": "amorphous SiO₂ with 4.1 OH per nm²", "note": "This is one patch of 1.5 nm² of one glass, whose sites differ from each other and from other patches'. It has strained small rings, and hollows about 5 Å deep.", "slab's_band_edges_from_the_vacuum_eV": {"r²SCAN+rVV10": {"highest_filled": -8.15, "lowest_empty": -1.93}, "HSE06-D3(BJ)": {"highest_filled": -9.09, "lowest_empty": -1.75}}}}, "precursor_on_the_clean_surfaces": {"Si₃N₄": {"cell": "1.16 nm², 105 atoms before the gas, 1×1 k-points and 510 eV", "whole_molecule": {"held_by": "2 bonds between its Hf and the face's N and 1 hydrogen bond between its Cl and the face's H", "shortest_distances_Å": {"its Hf to the face's N": 2.32, "its Cl to the face's H": 2.37}, "its_most_stretched_bond": "Hf–Cl, by 7%", "bader_charge_of_the_bound_molecule_e": -0.2, "binding_energy_eV": {"r²SCAN+rVV10": -2.08, "rev-vdW-DF2": -1.84, "optB88-vdW": -2.03, "HSE06-D3(BJ)": -2.35, "ωB97M-V": -2.29, "spread": "0.51 eV (25%)"}, "vibrations": "calculated", "desorption": {"log10_prefactor_per_second_at_250_C": 17.7, "log10_rate_constant_per_second": {"r²SCAN+rVV10": [-5.6, -1.1, 1.9], "rev-vdW-DF2": [-2.8, 1.1, 3.8], "optB88-vdW": [-5.0, -0.7, 2.3], "HSE06-D3(BJ)": [-8.9, -3.8, -0.3], "ωB97M-V": [-8.2, -3.2, 0.1], "spread": [6.1, 4.9, 4.1]}}}, "fastest_reaction_by_r²SCAN+rVV10_at_250_C": {"equation": "N–H* + HfCl₄ → N–HfCl₃* + HCl", "sort": "exchange of its Cl with the face's N–H", "lengths_at_its_top_Å": {"N–H, parting": 1.52, "Hf–Cl, parting": 4.18, "Hf–N, forming": 2.13}, "barrier_eV": {"r²SCAN+rVV10": 0.79, "rev-vdW-DF2": 0.77, "optB88-vdW": 0.8, "HSE06-D3(BJ)": 0.85, "ωB97M-V": 0.97, "spread": "0.20 eV (25%)"}, "top_eV": {"r²SCAN+rVV10": -1.29, "rev-vdW-DF2": -1.07, "optB88-vdW": -1.22, "HSE06-D3(BJ)": -1.5, "ωB97M-V": -1.33, "spread": "0.43 eV (33%)"}, "reaction_energy_with_the_by_product_in_the_gas_eV": {"r²SCAN+rVV10": -0.81, "rev-vdW-DF2": -0.64, "optB88-vdW": -0.76, "HSE06-D3(BJ)": -1.02, "ωB97M-V": -0.99, "spread": "0.38 eV (47%)"}, "desorption_barrier_of_the_by_product_eV": {"r²SCAN+rVV10": 0.48, "rev-vdW-DF2": 0.44, "optB88-vdW": 0.48, "HSE06-D3(BJ)": 0.49, "ωB97M-V": 0.37, "spread": "0.12 eV (25%)"}, "vibrations": "calculated", "log10_prefactor_per_second_at_250_C": 12.0}, "log10_rate_of_the_fastest_reaction_per_site_per_second": {"r²SCAN+rVV10": [2.4, 4.0, 4.1], "rev-vdW-DF2": [3.1, 4.1, 4.1], "optB88-vdW": [2.3, 4.0, 4.1], "HSE06-D3(BJ)": [1.6, 3.9, 4.1], "ωB97M-V": [1.7, 3.7, 4.0], "spread": [1.5, 0.4, 0.1]}}, "SiO₂": {"cell": "1.45 nm², 101 atoms before the gas, 1×1 k-points and 540 eV", "whole_molecule": {"held_by": "2 bonds between its Hf and the face's O and 2 hydrogen bonds between its Cl and the face's H", "shortest_distances_Å": {"its Hf to the face's O": 2.32, "its Cl to the face's H": 2.36}, "its_most_stretched_bond": "Hf–Cl, by 6%", "bader_charge_of_the_bound_molecule_e": -0.04, "binding_energy_eV": {"r²SCAN+rVV10": -1.32, "rev-vdW-DF2": -1.03, "optB88-vdW": -1.28, "HSE06-D3(BJ)": -1.36, "ωB97M-V": -1.44, "spread": "0.41 eV (31%)"}, "vibrations": "calculated", "desorption": {"log10_prefactor_per_second_at_250_C": 17.4, "log10_rate_constant_per_second": {"r²SCAN+rVV10": [3.0, 5.7, 7.6], "rev-vdW-DF2": [6.4, 8.5, 9.9], "optB88-vdW": [3.5, 6.2, 8.0], "HSE06-D3(BJ)": [2.5, 5.4, 7.3], "ωB97M-V": [1.6, 4.6, 6.7], "spread": [4.8, 3.9, 3.2]}}}, "fastest_reaction_by_r²SCAN+rVV10_at_250_C": {"equation": "O–H* + HfCl₄ → O–HfCl₃* + HCl", "sort": "exchange of its Cl with the face's O–H", "lengths_at_its_top_Å": {"O–H, parting": 1.39, "H–Cl, forming": 1.43, "Hf–O, forming": 2.1}, "barrier_eV": {"r²SCAN+rVV10": 0.59, "rev-vdW-DF2": 0.57, "optB88-vdW": 0.59, "HSE06-D3(BJ)": 0.63, "ωB97M-V": 0.72, "spread": "0.15 eV (25%)"}, "top_eV": {"r²SCAN+rVV10": -0.73, "optB88-vdW": -0.69, "HSE06-D3(BJ)": -0.73, "ωB97M-V": -0.72}, "reaction_energy_with_the_by_product_in_the_gas_eV": {"r²SCAN+rVV10": -0.56, "rev-vdW-DF2": -0.43, "optB88-vdW": -0.59, "HSE06-D3(BJ)": -0.66, "ωB97M-V": -0.67, "spread": "0.24 eV (43%)"}, "desorption_barrier_of_the_by_product_eV": {"r²SCAN+rVV10": 0.5, "rev-vdW-DF2": 0.4, "optB88-vdW": 0.49, "HSE06-D3(BJ)": 0.43, "ωB97M-V": 0.49, "spread": "0.10 eV (20%)"}, "vibrations": "calculated", "log10_prefactor_per_second_at_250_C": 12.5}, "log10_rate_of_the_fastest_reaction_per_site_per_second": {"r²SCAN+rVV10": [4.2, 4.1, 4.0], "rev-vdW-DF2": [4.1, 3.7, 3.1], "optB88-vdW": [4.2, 4.1, 4.0], "HSE06-D3(BJ)": [4.2, 4.1, 4.0], "ωB97M-V": [4.1, 4.1, 4.0], "spread": [0.1, 0.4, 0.9]}}}, "inhibitor_on_the_clean_surfaces": {"Si₃N₄": {"cell": "1.16 nm², 105 atoms before the gas, 1×1 k-points and 540 eV", "whole_molecule": {"held_by": "1 hydrogen bond between its H and the face's N and 2 hydrogen bonds between its O and the face's H", "shortest_distances_Å": {"its H to the face's N": 1.56, "its O to the face's H": 1.89}, "its_most_stretched_bond": "O–H, by 8%", "bader_charge_of_the_bound_molecule_e": -0.1, "binding_energy_eV": {"r²SCAN+rVV10": -1.02, "rev-vdW-DF2": -0.93, "optB88-vdW": -1.04, "HSE06-D3(BJ)": -1.05, "ωB97M-V": -0.95, "spread": "0.12 eV (12%)"}, "vibrations": "calculated", "desorption": {"log10_prefactor_per_second_at_250_C": 18.2, "log10_rate_constant_per_second": {"r²SCAN+rVV10": [6.9, 9.0, 10.5], "rev-vdW-DF2": [7.9, 9.9, 11.2], "optB88-vdW": [6.6, 8.9, 10.3], "HSE06-D3(BJ)": [6.5, 8.8, 10.3], "ωB97M-V": [7.8, 9.8, 11.1], "spread": [1.4, 1.1, 0.9]}}}, "fastest_reaction_by_r²SCAN+rVV10_at_250_C": {"equation": "NH₂* + AcOH → OAc* + NH₃", "doubts": ["Some of these results are doubtful; see the notes after them."], "sort": "condensation of its O–H with the face's N–H group", "lengths_at_its_top_Å": {"O–H, parting": 1.55, "H–N, forming": 1.07, "Si–O, forming": 2.17}, "barrier_eV": {"r²SCAN+rVV10": 0.77, "rev-vdW-DF2": 0.81, "optB88-vdW": 0.78, "HSE06-D3(BJ)": 0.86, "ωB97M-V": 0.78, "spread": "0.09 eV (12%)"}, "top_eV": {"r²SCAN+rVV10": -0.25, "rev-vdW-DF2": -0.13, "optB88-vdW": -0.26, "HSE06-D3(BJ)": -0.19, "ωB97M-V": -0.16, "spread": "0.13 eV (52%)"}, "reaction_energy_with_the_by_product_in_the_gas_eV": {"r²SCAN+rVV10": -0.68, "rev-vdW-DF2": -0.58, "optB88-vdW": -0.68, "HSE06-D3(BJ)": -0.63, "ωB97M-V": -0.69, "spread": "0.11 eV (16%)"}, "desorption_barrier_of_the_by_product_eV": {"r²SCAN+rVV10": 0.33, "optB88-vdW": 0.34, "HSE06-D3(BJ)": 0.29, "ωB97M-V": 0.34}, "vibrations": "calculated and estimated", "log10_prefactor_per_second_at_250_C": 13.3, "notes_on_the_results": {"doubts": ["Its top has no imaginary vibration among the atoms that were moved, so it's very flat, or needs more of the face to move."]}}, "log10_rate_of_the_fastest_reaction_per_site_per_second": {"r²SCAN+rVV10": [2.4, 2.0, 1.7], "rev-vdW-DF2": [0.9, 0.8, 0.7], "optB88-vdW": [2.4, 2.0, 1.8], "HSE06-D3(BJ)": [1.6, 1.4, 1.2], "ωB97M-V": [1.6, 1.1, 1.0], "spread": [1.5, 1.2, 1.1]}, "other_reactions": [{"equation": "AcOH → OAc* + H*, by O–H scission, opening one of the face's Si–N bonds", "r²SCAN+rVV10": {"top_eV": -0.55}, "notes_on_the_results": {"doubts": ["At 250 °C its product mostly falls back."]}}]}, "SiO₂": {"cell": "1.45 nm², 101 atoms before the gas, 1×1 k-points and 540 eV", "whole_molecule": {"held_by": "2 hydrogen bonds between its O and the face's H and 1 hydrogen bond between its H and the face's O", "shortest_distances_Å": {"its O to the face's H": 1.74, "its H to the face's O": 1.82}, "bader_charge_of_the_bound_molecule_e": 0.03, "binding_energy_eV": {"r²SCAN+rVV10": -1.1, "rev-vdW-DF2": -1.05, "optB88-vdW": -1.18, "HSE06-D3(BJ)": -1.12, "ωB97M-V": -1.06, "spread": "0.13 eV (12%)"}, "vibrations": "calculated", "desorption": {"log10_prefactor_per_second_at_250_C": 17.8, "log10_rate_constant_per_second": {"r²SCAN+rVV10": [5.9, 8.2, 9.7], "rev-vdW-DF2": [6.5, 8.7, 10.1], "optB88-vdW": [4.9, 7.4, 9.0], "HSE06-D3(BJ)": [5.7, 8.0, 9.6], "ωB97M-V": [6.4, 8.6, 10.0], "spread": [1.6, 1.3, 1.1]}}}, "fastest_reaction_by_r²SCAN+rVV10_at_250_C": {"equation": "OH* + AcOH → OAc* + H₂O", "sort": "condensation of its O–H with the face's O–H group", "lengths_at_its_top_Å": {"O–H, parting": 1.17, "Si–O, parting": 1.78, "H–O, forming": 1.22, "Si–O, forming": 1.84}, "barrier_eV": {"r²SCAN+rVV10": 1.08, "rev-vdW-DF2": 1.09, "optB88-vdW": 1.15, "HSE06-D3(BJ)": 1.16, "ωB97M-V": 1.15, "spread": "0.08 eV (7%)"}, "top_eV": {"r²SCAN+rVV10": -0.02, "rev-vdW-DF2": 0.04, "optB88-vdW": -0.04, "HSE06-D3(BJ)": 0.04, "ωB97M-V": 0.09, "spread": "0.13 eV"}, "reaction_energy_with_the_by_product_in_the_gas_eV": {"r²SCAN+rVV10": 0.02, "rev-vdW-DF2": 0.08, "optB88-vdW": -0.01, "HSE06-D3(BJ)": 0.03, "ωB97M-V": -0.02, "spread": "0.10 eV"}, "the_same_with_the_product_settled_to_a_lower_form_which_the_rates_do_not_use_eV": {"r²SCAN+rVV10": -0.14, "rev-vdW-DF2": -0.14, "optB88-vdW": -0.2, "HSE06-D3(BJ)": -0.17, "ωB97M-V": -0.16, "spread": "0.06 eV (43%)"}, "desorption_barrier_of_the_by_product_eV": {"r²SCAN+rVV10": 0.55, "rev-vdW-DF2": 0.53, "optB88-vdW": 0.59, "HSE06-D3(BJ)": 0.54, "ωB97M-V": 0.48, "spread": "0.11 eV (20%)"}, "vibrations": "calculated", "log10_prefactor_per_second_at_250_C": 12.2}, "log10_rate_of_the_fastest_reaction_per_site_per_second": {"r²SCAN+rVV10": [-0.1, 0.0, 0.0], "rev-vdW-DF2": [-0.7, -0.6, -0.6], "optB88-vdW": [-0.5, 0.1, 0.1], "HSE06-D3(BJ)": [-0.9, -0.6, -0.6], "ωB97M-V": [-1.3, -1.1, -0.9], "spread": [1.2, 1.2, 1.0]}, "other_reactions": [{"equation": "AcOH → OAc* + H*, by O–H scission, opening one of the face's Si–O bonds", "doubts": ["Its top is the highest structure on the lowest way through all that DFT's search calculated, and may be no true saddle.", "Some of these results are doubtful; see the notes after them."], "r²SCAN+rVV10": {"top_eV": -0.06}, "notes_on_the_results": {"doubts": ["At 250 °C its product mostly falls back.", "Its top has no imaginary vibration among the atoms that were moved, so it's very flat, or needs more of the face to move."]}}]}}, "inhibitor_layers": {"Si₃N₄": {"form": "a layer of C₂H₃O₂ from AcOH, held by O–Si bonds, in place of some of the face's NH₂ (AcOH + NH₂* → C₂H₃O₂* + NH₃)", "molecules_in_the_cell": 5, "molecules_per_nm2": 4.3, "height_Å": 2.9, "bonds_to_the_face": {"O–Si": {"for_each_molecule": 1.0, "mean_Å": 1.67}}, "hydrogen_bonds": {"the face's N–H to its O": {"for_each_molecule": 0.6, "mean_Å": 2.16}}, "share_of_the_face_hidden_from_above": 0.73, "widest_opening_from_above_Å": 3.4, "widest_opening_with_one_missing_Å": 3.4, "face's_protons_left_in_the_cell": {"N–H": 5}, "energy_of_adding_the_first_eV": {"r²SCAN+rVV10": -0.74, "rev-vdW-DF2": -0.68, "optB88-vdW": -0.79, "HSE06-D3(BJ)": -0.7, "ωB97M-V": -0.77, "spread": "0.11 eV (15%)"}, "loss_by_heat": {"equation": "C₂H₃O₂* + H* → AcOH", "doubts": ["Some of these results are doubtful; see the notes after them."], "top_eV": {"r²SCAN+rVV10": 2.13, "rev-vdW-DF2": 2.08, "optB88-vdW": 2.16, "HSE06-D3(BJ)": 2.16, "ωB97M-V": 2.2, "spread": "0.12 eV (6%)"}, "note": "In r²SCAN+rVV10 its top is crossed far faster than this, and the rate is set by the escape of what leaves.", "reaction_energy_with_the_by_product_adsorbed_eV": {"r²SCAN+rVV10": 1.95, "rev-vdW-DF2": 1.85, "optB88-vdW": 1.94, "HSE06-D3(BJ)": 1.97, "ωB97M-V": 2.05, "spread": "0.20 eV (10%)"}, "reaction_energy_with_the_by_product_in_the_gas_eV": {"r²SCAN+rVV10": 4.13, "rev-vdW-DF2": 3.84, "optB88-vdW": 4.05, "HSE06-D3(BJ)": 4.16, "ωB97M-V": 4.24, "spread": "0.40 eV (10%)"}, "vibrations": "calculated", "log10_rate_per_molecule_per_second": {"r²SCAN+rVV10": [-30.1, -20.9, -14.6], "rev-vdW-DF2": [-26.7, -18.1, -12.3], "optB88-vdW": [-29.2, -20.1, -14.0], "HSE06-D3(BJ)": [-30.4, -21.1, -14.9], "ωB97M-V": [-31.4, -21.9, -15.5], "spread": [4.7, 3.8, 3.2]}, "notes_on_the_results": {"doubts": ["One of its bonds parts where no saddle was located, so its saddle is that of another stage.", "Its saddle is very loose, or another motion's.", "The layer is crowded, in that its weakest molecule gains 0.3 eV less than a lone one in r²SCAN+rVV10. Any one molecule's loss can relieve that, so a fast loss may only thin the layer."]}}, "loss_by_H₂O": {"equation": "C₂H₃O₂* + H₂O → AcOH + OH*", "doubts": ["Some of these results are doubtful; see the notes after them."], "top_eV": {"r²SCAN+rVV10": 0.27, "rev-vdW-DF2": 0.32, "HSE06-D3(BJ)": 0.41, "ωB97M-V": 0.33}, "reaction_energy_with_the_by_product_in_the_gas_eV": {"r²SCAN+rVV10": -0.06, "rev-vdW-DF2": -0.08, "optB88-vdW": 0.02, "HSE06-D3(BJ)": -0.05, "ωB97M-V": 0.03, "spread": "0.11 eV"}, "vibrations": "calculated", "log10_rate_per_molecule_per_second": {"r²SCAN+rVV10": [-3.3, -2.5, -2.0], "rev-vdW-DF2": [-3.9, -3.0, -2.4], "optB88-vdW": [-3.5, -2.7, -2.1], "HSE06-D3(BJ)": [-5.0, -3.9, -3.1], "ωB97M-V": [-4.0, -3.1, -2.5], "spread": [1.7, 1.4, 1.1]}, "notes_on_the_results": {"doubts": ["One of its bonds parts where no saddle was located, so its saddle is that of another stage.", "The layer is crowded, in that its weakest molecule gains 0.3 eV less than a lone one in r²SCAN+rVV10. Any one molecule's loss can relieve that, so a fast loss may only thin the layer."]}}}, "SiO₂": {"form": "a layer of C₂H₃O₂ from AcOH, held by O–Si bonds, in place of some of the face's OH (AcOH + OH* → C₂H₃O₂* + H₂O)", "molecules_in_the_cell": 5, "molecules_per_nm2": 3.4, "height_Å": 2.2, "bonds_to_the_face": {"O–Si": {"for_each_molecule": 1.0, "mean_Å": 1.65}}, "hydrogen_bonds": {"the face's O–H to its O": {"for_each_molecule": 0.2, "mean_Å": 1.73}}, "share_of_the_face_hidden_from_above": 0.6, "widest_opening_from_above_Å": 4.5, "widest_opening_with_one_missing_Å": 7.0, "face's_protons_left_in_the_cell": {"O–H": 1}, "energy_of_adding_the_first_eV": {"r²SCAN+rVV10": -0.14, "rev-vdW-DF2": -0.14, "optB88-vdW": -0.2, "HSE06-D3(BJ)": -0.17, "ωB97M-V": -0.16, "spread": "0.06 eV (43%)"}, "loss_by_heat": {"equation": "C₂H₃O₂* + H* → AcOH", "doubts": ["Some of these results are doubtful; see the notes after them."], "top_eV": {"r²SCAN+rVV10": 1.04, "rev-vdW-DF2": 0.92, "optB88-vdW": 0.96, "HSE06-D3(BJ)": 1.13, "ωB97M-V": 1.04, "spread": "0.21 eV (20%)"}, "reaction_energy_with_the_by_product_in_the_gas_eV": {"r²SCAN+rVV10": 1.58, "rev-vdW-DF2": 1.35, "optB88-vdW": 1.54, "HSE06-D3(BJ)": 1.57, "ωB97M-V": 1.6, "spread": "0.25 eV (16%)"}, "vibrations": "calculated", "log10_rate_per_molecule_per_second": {"r²SCAN+rVV10": [0.2, 3.3, 5.2], "rev-vdW-DF2": [2.6, 4.8, 6.3], "optB88-vdW": [0.8, 3.9, 5.8], "HSE06-D3(BJ)": [0.0, 2.8, 4.6], "ωB97M-V": [0.0, 3.3, 5.2], "spread": [2.6, 2.0, 1.7]}, "notes_on_the_results": {"doubts": ["The step C₂H₃O₂* + H* → AcOH uses up a cell's 1 remaining acidic H, so by itself it can take at most 1 of its 5 molecules, and only thins the layer.", "The layer is crowded, in that its weakest molecule gains 0.3 eV less than a lone one in r²SCAN+rVV10. Any one molecule's loss can relieve that, so a fast loss may only thin the layer."]}}, "loss_by_H₂O": {"equation": "C₂H₃O₂* + H₂O → AcOH + OH*", "doubts": ["Some of these results are doubtful; see the notes after them."], "top_eV": {"r²SCAN+rVV10": -0.09, "rev-vdW-DF2": -0.03, "optB88-vdW": -0.02, "HSE06-D3(BJ)": 0.04, "ωB97M-V": 0.1, "spread": "0.19 eV"}, "reaction_energy_with_the_by_product_in_the_gas_eV": {"r²SCAN+rVV10": 0.1, "rev-vdW-DF2": 0.1, "optB88-vdW": 0.23, "HSE06-D3(BJ)": 0.15, "ωB97M-V": 0.18, "spread": "0.13 eV (130%)"}, "vibrations": "calculated", "log10_rate_per_molecule_per_second": {"r²SCAN+rVV10": [2.2, 2.0, 1.9], "rev-vdW-DF2": [1.5, 1.4, 1.3], "optB88-vdW": [1.3, 1.3, 1.2], "HSE06-D3(BJ)": [0.7, 0.7, 0.8], "ωB97M-V": [-0.1, 0.1, 0.3], "spread": [2.3, 1.9, 1.6]}, "notes_on_the_results": {"doubts": ["One of its bonds parts where no saddle was located, so its saddle is that of another stage.", "The layer is crowded, in that its weakest molecule gains 0.3 eV less than a lone one in r²SCAN+rVV10. Any one molecule's loss can relieve that, so a fast loss may only thin the layer."]}}}}, "precursor_on_a_full_layer": {"Si₃N₄": {"cell": "1.16 nm², with 125 atoms in the slab and its layer, 1×1 k-points and a cutoff of 540 eV", "whole_molecule": {"held_by": "bonding of its Hf to an inhibitor's O and hydrogen bonding of its Cl to the face's H", "shortest_distances_Å": {"its Cl to the face's H": 2.47, "its Hf to an inhibitor's O": 2.2}, "height_of_its_Hf_above_the_undisturbed_layer's_highest_heavy_atom_Å": 0.5, "bader_charge_of_the_bound_molecule_e": -0.09, "binding_energy_eV": {"r²SCAN+rVV10": -1.8, "rev-vdW-DF2": -1.51, "optB88-vdW": -1.75, "HSE06-D3(BJ)": -1.82, "ωB97M-V": -1.95, "spread": "0.44 eV (24%)"}, "vibrations": "estimated", "desorption": {"log10_prefactor_per_second_at_250_C": 18.0, "log10_rate_constant_per_second": {"r²SCAN+rVV10": [-3.9, 0.3, 3.1], "rev-vdW-DF2": [-0.3, 3.2, 5.5], "optB88-vdW": [-3.2, 0.9, 3.6], "HSE06-D3(BJ)": [-4.0, 0.2, 3.0], "ωB97M-V": [-5.6, -1.1, 2.0], "spread": [5.3, 4.3, 3.5]}}}, "fastest_reaction_by_r²SCAN+rVV10_at_250_C": {"equation": "N–H* + HfCl₄ → N–HfCl₃* + HCl", "sort": "exchange of its Cl with the face's N–H", "lengths_at_its_top_Å": {"N–H, parting": 1.44, "Hf–Cl, parting": 3.83, "Hf–N, forming": 2.13}, "barrier_eV": {"r²SCAN+rVV10": 2.15, "rev-vdW-DF2": 2.08, "optB88-vdW": 2.1, "HSE06-D3(BJ)": 2.12, "ωB97M-V": 2.26, "spread": "0.18 eV (8%)"}, "top_eV": {"r²SCAN+rVV10": 0.35, "rev-vdW-DF2": 0.57, "optB88-vdW": 0.35, "HSE06-D3(BJ)": 0.3, "ωB97M-V": 0.31, "spread": "0.27 eV (77%)"}, "reaction_energy_with_the_by_product_in_the_gas_eV": {"r²SCAN+rVV10": 0.38, "rev-vdW-DF2": 0.52, "optB88-vdW": 0.34, "HSE06-D3(BJ)": 0.27, "ωB97M-V": 0.18, "spread": "0.34 eV (89%)"}, "desorption_barrier_of_the_by_product_eV": "The products lie under 0.1 eV higher apart than where the path ended, which may be a strained state.", "vibrations": "calculated and from the clean face and estimated", "log10_prefactor_per_second_at_250_C": 13.1}, "log10_rate_of_the_fastest_reaction_per_site_per_second": {"r²SCAN+rVV10": [-12.8, -7.8, -4.4], "rev-vdW-DF2": [-11.9, -7.1, -5.3], "optB88-vdW": [-11.8, -7.0, -3.9], "HSE06-D3(BJ)": [-12.1, -7.2, -4.0], "ωB97M-V": [-13.6, -8.5, -5.1], "spread": [1.8, 1.5, 1.4]}, "other_reactions": [{"equation": "[C₂H₃O₂]* + HfCl₄ → Cl* + [C₂H₃O₂]HfCl₃, where the inhibitor's group is in square brackets", "r²SCAN+rVV10": {"top_eV": 1.01, "reaction_energy_with_the_by_product_in_the_gas_eV": 0.19}}]}, "SiO₂": {"note": "These take the layer as given, though r²SCAN+rVV10 doesn't show it to stay at 150 or 250 or 350 °C.", "cell": "1.45 nm², with 126 atoms in the slab and its layer, 1×1 k-points and a cutoff of 540 eV", "whole_molecule": {"held_by": "bonding of its Hf to an inhibitor's O", "shortest_distances_Å": {"its Hf to an inhibitor's O": 2.26}, "height_of_its_Hf_above_the_undisturbed_layer's_highest_heavy_atom_Å": -0.5, "bader_charge_of_the_bound_molecule_e": -0.06, "binding_energy_eV": {"r²SCAN+rVV10": -1.36, "rev-vdW-DF2": -1.12, "optB88-vdW": -1.37, "HSE06-D3(BJ)": -1.37, "ωB97M-V": -1.45, "spread": "0.33 eV (24%)"}, "vibrations": "estimated", "desorption": {"log10_prefactor_per_second_at_250_C": 17.8, "log10_rate_constant_per_second": {"r²SCAN+rVV10": [1.6, 4.7, 6.8], "rev-vdW-DF2": [4.5, 7.1, 8.8], "optB88-vdW": [1.6, 4.7, 6.8], "HSE06-D3(BJ)": [1.5, 4.6, 6.7], "ωB97M-V": [0.6, 3.9, 6.1], "spread": [3.9, 3.2, 2.7]}}}, "fastest_reaction_by_r²SCAN+rVV10_at_250_C": {"equation": "O–H* + HfCl₄ → O–HfCl₃* + HCl", "sort": "exchange of its Cl with the face's O–H", "lengths_at_its_top_Å": {"O–H, parting": 1.53, "H–Cl, forming": 1.38, "Hf–O, forming": 2.15}, "barrier_eV": {"r²SCAN+rVV10": 1.18, "rev-vdW-DF2": 1.18, "optB88-vdW": 1.17, "HSE06-D3(BJ)": 1.29, "ωB97M-V": 1.21, "spread": "0.12 eV (10%)"}, "top_eV": {"r²SCAN+rVV10": -0.18, "rev-vdW-DF2": 0.06, "optB88-vdW": -0.19, "HSE06-D3(BJ)": -0.08, "ωB97M-V": -0.24, "spread": "0.30 eV (167%)"}, "reaction_energy_with_the_by_product_in_the_gas_eV": {"r²SCAN+rVV10": -0.24, "rev-vdW-DF2": -0.1, "optB88-vdW": -0.3, "HSE06-D3(BJ)": -0.29, "ωB97M-V": -0.39, "spread": "0.29 eV (121%)"}, "vibrations": "calculated and from the clean face and estimated", "log10_prefactor_per_second_at_250_C": 13.1, "notes_on_the_results": {"doubts": ["In DFT its products didn't keep the equation's bonds while they lay together on the surface, so only their energy apart is given."]}}, "log10_rate_of_the_fastest_reaction_per_site_per_second": {"r²SCAN+rVV10": [-0.9, 1.1, 0.9], "rev-vdW-DF2": [-1.4, -1.1, -1.1], "optB88-vdW": [-0.8, 1.2, 1.0], "HSE06-D3(BJ)": [-2.1, 0.1, 0.1], "ωB97M-V": [-1.1, 1.4, 1.4], "spread": [1.3, 2.5, 2.5]}, "other_reactions": [{"equation": "[C₂H₃O₂]* + HfCl₄ → Cl* + [C₂H₃O₂]HfCl₃, where the inhibitor's group is in square brackets", "doubts": ["Some of these results are doubtful; see the notes after them."], "r²SCAN+rVV10": {"top_eV": -0.16, "reaction_energy_with_the_by_product_in_the_gas_eV": 0.09}, "notes_on_the_results": {"doubts": ["Its saddle wasn't followed down to the reactants and the products.", "Its saddle is so flat that the precursor's and the reacting atoms' vibrations show no unstable mode, so it may be only a shoulder.", "In the learned potential its products didn't keep the equation's bonds while they lay together on the surface, so only their energy apart is given.", "Other bonds changed too, or an inhibitor was pushed up, and the energies include that."]}}]}}, "precursor_on_a_layer_with_one_molecule_missing": {"Si₃N₄": {"cell": "1.16 nm², with 121 atoms in the slab and its layer, 1×1 k-points and a cutoff of 540 eV", "whole_molecule": {"held_by": "bonding of its Hf to an inhibitor's O, bonding of its Hf to the face's N and hydrogen bonding of its Cl to the face's H", "shortest_distances_Å": {"its Cl to the face's H": 2.25, "its Hf to the face's N": 2.35, "its Hf to an inhibitor's O": 2.14}, "height_of_its_Hf_above_the_undisturbed_layer's_highest_heavy_atom_Å": -0.6, "bader_charge_of_the_bound_molecule_e": -0.13, "binding_energy_eV": {"r²SCAN+rVV10": -2.12, "rev-vdW-DF2": -1.77, "optB88-vdW": -2.05, "HSE06-D3(BJ)": -2.22, "ωB97M-V": -2.32, "spread": "0.55 eV (26%)"}, "vibrations": "estimated", "desorption": {"log10_prefactor_per_second_at_250_C": 17.1, "log10_rate_constant_per_second": {"r²SCAN+rVV10": [-7.9, -3.1, 0.1], "rev-vdW-DF2": [-3.8, 0.2, 2.9], "optB88-vdW": [-7.1, -2.5, 0.7], "HSE06-D3(BJ)": [-9.1, -4.1, -0.7], "ωB97M-V": [-10.2, -5.0, -1.5], "spread": [6.4, 5.2, 4.4]}}}, "fastest_reaction_by_r²SCAN+rVV10_at_250_C": {"equation": "N–H* + HfCl₄ → N–HfCl₃* + HCl", "sort": "exchange of its Cl with the face's N–H", "lengths_at_its_top_Å": {"N–H, parting": 1.95, "Hf–Cl, parting": 2.93, "Hf–N, forming": 2.07}, "barrier_eV": {"r²SCAN+rVV10": 1.58, "rev-vdW-DF2": 1.51, "optB88-vdW": 1.53, "HSE06-D3(BJ)": 1.59, "ωB97M-V": 1.64, "spread": "0.13 eV (8%)"}, "top_eV": {"r²SCAN+rVV10": -0.54, "rev-vdW-DF2": -0.26, "optB88-vdW": -0.52, "HSE06-D3(BJ)": -0.63, "ωB97M-V": -0.68, "spread": "0.42 eV (78%)"}, "reaction_energy_with_the_by_product_in_the_gas_eV": {"r²SCAN+rVV10": -0.6, "rev-vdW-DF2": -0.4, "optB88-vdW": -0.61, "HSE06-D3(BJ)": -0.74, "ωB97M-V": -0.75, "spread": "0.35 eV (58%)"}, "vibrations": "calculated and from the clean face and estimated", "log10_prefactor_per_second_at_250_C": 13.1}, "log10_rate_of_the_fastest_reaction_per_site_per_second": {"r²SCAN+rVV10": [-5.6, -2.0, 0.4], "rev-vdW-DF2": [-4.8, -1.4, 0.9], "optB88-vdW": [-5.0, -1.6, 0.8], "HSE06-D3(BJ)": [-5.7, -2.1, 0.3], "ωB97M-V": [-6.3, -2.6, 0.0], "spread": [1.5, 1.2, 0.9]}, "other_reactions": [{"equation": "[C₂H₃O₂]* + HfCl₄ → Cl* + [C₂H₃O₂]HfCl₃, where the inhibitor's group is in square brackets", "r²SCAN+rVV10": {"top_eV": 0.25, "reaction_energy_with_the_by_product_in_the_gas_eV": 0.02}}]}, "SiO₂": {"note": "These take the layer as given, though r²SCAN+rVV10 doesn't show it to stay at 150 or 250 or 350 °C.", "cell": "1.45 nm², with 121 atoms in the slab and its layer, 1×1 k-points and a cutoff of 540 eV", "whole_molecule": {"held_by": "bonding of its Hf to an inhibitor's O", "shortest_distances_Å": {"its Hf to an inhibitor's O": 2.29}, "height_of_its_Hf_above_the_undisturbed_layer's_highest_heavy_atom_Å": -0.5, "bader_charge_of_the_bound_molecule_e": -0.04, "binding_energy_eV": {"r²SCAN+rVV10": -1.27, "rev-vdW-DF2": -1.01, "optB88-vdW": -1.25, "HSE06-D3(BJ)": -1.24, "ωB97M-V": -1.35, "spread": "0.34 eV (27%)"}, "vibrations": "estimated", "desorption": {"log10_prefactor_per_second_at_250_C": 17.7, "log10_rate_constant_per_second": {"r²SCAN+rVV10": [2.7, 5.5, 7.5], "rev-vdW-DF2": [5.7, 8.0, 9.6], "optB88-vdW": [2.9, 5.7, 7.6], "HSE06-D3(BJ)": [3.0, 5.8, 7.7], "ωB97M-V": [1.7, 4.8, 6.8], "spread": [4.0, 3.2, 2.8]}}}, "fastest_reaction_by_r²SCAN+rVV10_at_250_C": {"equation": "O–H* + HfCl₄ → O–HfCl₃* + HCl", "sort": "exchange of its Cl with the face's O–H", "lengths_at_its_top_Å": {"O–H, parting": 1.53, "H–Cl, forming": 1.36, "Hf–O, forming": 2.08}, "barrier_eV": {"r²SCAN+rVV10": 0.77, "rev-vdW-DF2": 0.74, "optB88-vdW": 0.75, "HSE06-D3(BJ)": 0.79, "ωB97M-V": 0.83, "spread": "0.09 eV (12%)"}, "top_eV": {"r²SCAN+rVV10": -0.5, "rev-vdW-DF2": -0.27, "optB88-vdW": -0.5, "HSE06-D3(BJ)": -0.45, "ωB97M-V": -0.51, "spread": "0.24 eV (48%)"}, "reaction_energy_with_the_by_product_in_the_gas_eV": {"rev-vdW-DF2": -0.32, "optB88-vdW": -0.49, "HSE06-D3(BJ)": -0.51, "ωB97M-V": -0.57}, "vibrations": "calculated and from the clean face and estimated", "log10_prefactor_per_second_at_250_C": 13.1}, "log10_rate_of_the_fastest_reaction_per_site_per_second": {"r²SCAN+rVV10": [3.8, 3.9, 3.4], "rev-vdW-DF2": [2.8, 2.1, 1.7], "optB88-vdW": [3.9, 3.9, 3.4], "HSE06-D3(BJ)": [3.7, 3.7, 3.1], "ωB97M-V": [3.2, 3.9, 3.5], "spread": [1.1, 1.8, 1.8]}, "other_reactions": [{"equation": "[C₂H₃O₂]* + HfCl₄ → Cl* + [C₂H₃O₂]HfCl₃, where the inhibitor's group is in square brackets", "r²SCAN+rVV10": {"top_eV": 0.18, "reaction_energy_with_the_by_product_in_the_gas_eV": 0.06}}]}}, "comparison": {"about": "These are calculated steps on ideal slabs, and no forecast of whether or where a film grows, even where the methods agree. A rule that we built on such steps called 22 of 50 published cases of selective deposition rightly (44%), where always saying “no selectivity” gets 25. What follows comes from the same states as the rates above. The precursor's uptake is how often an empty site gains it for at least a second. Where the bound molecule stays that long, every collision is assumed to count, less any that a calculated saddle before that state turns back. Otherwise it's the collisions times the chance of its likeliest reaction that leaves its central atom there. It has a range where a product can fall back or carry that atom off, or where the whole molecule, if it ignored its neighbours, would fill most sites but leaves within a second, as the further step that uses that state up takes a second or no time. Where r²SCAN+rVV10 has a by-product leave within that second, its calculated exit is the further step, and gives no range. By our own criterion the inhibitor stays where a lone molecule takes the layer's form within 100 s at 100 Pa, and then can't return to the gas within a second. A form that loses an H to a metal, or an acidic one to a bare metallic nitride's N or a metal's adsorbed O (whose hop to the metal is assumed), stays instead unless it's over 0.2 eV uphill in free energy, with that H adsorbed or gone as H₂ at 0.1 Pa, and always where we lack the H's energy. The layer is then taken to be complete, unless heat removes one of its molecules, or takes one over the top of a scission on a metal (other than a β hydrogen's), within a second, which may only thin it, and the precursor then has no rate. Nor has it where a form that wouldn't last crosses such a top, or loses one of two fragments other than H, sooner than it returns to the gas. Otherwise, where no form stays the surface is taken to be clean, though a few molecules may still break there, and where only another form does, whose layer wasn't calculated, the precursor has no rate. A layer is full by our own cut-off on what a further molecule gains, and a missing molecule's site is as it was before the inhibitor came. Further bonds, cross-links and reactions of a molecule's leftover ligands are left out, and only a few sorts of loss were searched. A form that has given off a by-product is assumed not to return, though on a hydroxylated oxide it might, by taking a neighbouring OH's proton.", "the_inhibitor's_fate": {"Si₃N₄": {"r²SCAN+rVV10": ["stays", "stays", "stays"], "rev-vdW-DF2": ["stays", "stays", "stays"], "optB88-vdW": ["stays", "stays", "stays"], "HSE06-D3(BJ)": ["stays", "stays", "stays"], "ωB97M-V": ["stays", "stays", "stays"]}, "SiO₂": {"r²SCAN+rVV10": ["is thinned by heat", "is thinned by heat", "is thinned by heat"], "rev-vdW-DF2": ["is thinned by heat", "is thinned by heat", "is thinned by heat"], "optB88-vdW": ["is thinned by heat", "is thinned by heat", "is thinned by heat"], "HSE06-D3(BJ)": ["stays", "is thinned by heat", "is thinned by heat"], "ωB97M-V": ["is thinned by heat", "is thinned by heat", "is thinned by heat"]}}, "log10_of_the_precursor's_uptake_on_Si₃N₄_over_that_on_SiO₂": {"without the inhibitor": {"r²SCAN+rVV10": [0.0, 0.0, 0.0], "rev-vdW-DF2": [0.1, 0.4, 1.0], "optB88-vdW": [0.0, 0.0, 0.1], "HSE06-D3(BJ)": [0.0, 0.0, 0.0], "ωB97M-V": [0.0, 0.0, 0.0], "spread": [0.1, 0.4, 1.0]}}, "at_250_C": {"the inhibitor": "By r²SCAN+rVV10, on Si₃N₄ the inhibitor stays, and on SiO₂ it is thinned by heat. On Si₃N₄ H₂O removes a better-held molecule of the layer in very roughly 10^3 s (C₂H₃O₂* + H₂O → AcOH + OH*, -0.1 eV), which may only thin it, as it's crowded. What that leaves can differ from the calculated gap. On SiO₂ heat removes a better-held molecule of the layer in about 10^-3 s (C₂H₃O₂* + H* → AcOH, +1.6 eV), but that uses up the acidic H, and so only thins it. What that leaves can differ from the calculated gap. On SiO₂ H₂O removes a better-held molecule of the layer in very roughly 10^-2 s (C₂H₃O₂* + H₂O → AcOH + OH*, +0.1 eV). What that leaves can differ from the calculated gap.", "without the inhibitor": "By r²SCAN+rVV10, on Si₃N₄ the precursor binds by 2.1 eV and stays, and is assumed to be taken up at every collision, which is an upper limit, as any barrier on its way in is left out. On SiO₂ the precursor is taken up by reacting (O–H* + HfCl₄ → O–HfCl₃* + HCl), at about 10^4 s⁻¹. Its calculated uptake is within tenfold on the two by all 5 methods. It's over 1 s⁻¹ on both by all 5 methods."}}}